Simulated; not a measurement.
{"material": "amorphous Hf₅₆Ba₄₄ oxynitride with 33% N", "family": "amorphous high-κ oxides", "design": {"base": "Hf", "second": "Ba", "second_percent": 44, "third": null, "third_percent": 0, "fourth": null, "fourth_percent": 0, "nitrogen": 33}, "nominal_atomic_percent": {"Ba": 18.81, "Hf": 23.94, "N": 18.89, "O": 38.36}, "method": "One cell of this glass, which learned potentials quenched from the melt and DFT then relaxed. One cell's values scatter about the glass's. Springs kept the hot anions from pairing. So fast a quench leaves more disorder than a real glass has, and the composition may really crystallise or unmix. VASP then calculated the cells in r²SCAN+rVV10 at one k-point, without spin. A cell counts as relaxed if no force is over 0.15 eV/Å. A learned potential proposes how the ions follow a strain or a field, and directions in which it slides are pinned. That can leave one cell's modulus a fifth too high. The moduli are Voigt's averages, an upper bound. Neighbours are counted within 1.32 times the cation's usual distance to its three nearest anions, and their means are over the cations. The mean bond length averages each kind of bond's median. The formation energy is from the elements' crystals and molecules, whose runs had their own cutoff and k-meshes, with no correction. The electrons' responses are plain r²SCAN's. The spectrum is of independent electrons on a finer mesh, with the empty bands raised by HSE06's shift. Tauc's line is fitted where α is 30,000 to 200,000 per cm, and no gap is given where it ends well below the cells' lowest transitions. The index is at 633 nm, from ε∞ in a finite field, with that spectrum's dispersion.", "check_against_measurements": {"summary": "Against measurements on dense films and bulk glasses of oxides and oxynitrides, this method's mean error, and its root-mean-square error in a change, were: density 1% low and 5% (45 cases); Young's modulus 18% low and 21% (29 cases); index 1% high and 3% (34 cases); dielectric constant κ 3% low and 37% (76 cases); Tauc gap 13% low and 23% (31 cases, and 1 with no value). Over amorphous materials of all sorts, they were 1% high and 2% for 50 bond lengths, and 1% high and 13% for 53 coordination numbers. No formation energy or thermal conductivity was compared.", "properties": {"density": {"bar": "met", "least_change_taken_as_resolved": "12%"}, "Young's modulus": {"bar": "missed, with an error in a change of 21% (23% among films), against a bar of 11% and 64% for predicting no change", "least_change_taken_as_resolved": "26%"}, "refractive index": {"bar": "missed, with an error in a change of 4.1% among films, against a bar of 3.5% and 19% for predicting no change", "least_change_taken_as_resolved": "7%"}, "dielectric constant κ": {"bar": "missed, with an error in a change of 37% (45% among films), against a bar of 15% and 90% for predicting no change", "least_change_taken_as_resolved": "57%"}, "Tauc gap": {"bar": "missed, with an error in a change of 23%, against a bar of 9% and 39% for predicting no change", "least_change_taken_as_resolved": "26%"}, "mean bond length": {"bar": "missed, with an error in a change of 2.7% among films, against a bar of 2% and 22% for predicting no change", "least_change_taken_as_resolved": "4%"}, "mean coordination number": {"bar": "missed, with an error in a change of 13% (15% among films), against a bar of 10% and 69% for predicting no change", "least_change_taken_as_resolved": "17%"}}}, "atoms_in_the_cell": {"Ba": 18, "Hf": 23, "N": 18, "O": 37}, "density_g_per_cm3": 7.204, "youngs_modulus_gpa": 71.703, "mean_coordination": 5.756, "mean_bond_length_angstrom": 2.44, "formation_energy_ev_per_atom": -2.812, "static_dielectric_constant": 16.903, "refractive_index": 2.106, "tauc_gap_ev": 3.346, "bulk_modulus_gpa": 65.647, "shear_modulus_gpa": 27.202, "electronic_dielectric_constant": 4.203, "hse06_gap_between_levels_at_gamma_ev": 2.629, "failures": [], "structure_from_the_learned_potential": {"cubic_cell_side_angstrom": 11.963, "positions_angstrom": {"Ba": [[10.524, 5.82, 0.443], [1.497, 7.8, 9.38], [9.815, 1.834, 0.66], [9.498, 9.48, 6.08], [9.068, 1.537, 8.494], [2.111, 0.432, 8.427], [1.566, 3.196, 2.607], [5.403, 10.353, 7.344], [6.714, 6.676, 0.814], [10.625, 5.671, 7.215], [7.785, 0.746, 4.523], [5.954, 3.484, 1.99], [8.553, 9.28, 10.285], [0.57, 3.62, 9.849], [5.046, 3.862, 8.85], [11.382, 11.634, 3.25], [2.154, 9.11, 4.853], [1.968, 4.925, 6.243]], "Hf": [[7.752, 3.943, 6.231], [5.341, 6.568, 5.925], [4.354, 10.439, 10.743], [10.031, 3.637, 4.05], [6.416, 1.182, 11.266], [8.079, 6.388, 4.087], [8.069, 4.309, 10.371], [3.619, 6.311, 3.297], [7.566, 11.034, 1.196], [3.424, 2.098, 11.221], [2.972, 5.796, 11.839], [5.266, 7.523, 9.793], [7.565, 6.56, 8.052], [1.769, 11.952, 0.912], [4.612, 3.012, 5.286], [1.14, 8.339, 1.356], [6.625, 9.168, 3.816], [4.477, 9.145, 1.66], [9.426, 8.609, 2.171], [11.736, 6.397, 3.797], [11.281, 1.651, 6.145], [4.514, 0.13, 2.363], [2.726, 0.558, 5.048]], "N": [[8.569, 8.352, 4.092], [8.071, 4.553, 8.212], [7.372, 6.032, 6.048], [6.894, 6.356, 10.106], [1.294, 6.921, 11.862], [5.871, 7.154, 3.877], [11.469, 8.006, 2.573], [9.491, 2.946, 6.062], [4.887, 10.322, 3.352], [4.783, 0.454, 10.35], [6.759, 9.182, 1.644], [2.857, 8.11, 2.448], [7.986, 11.76, 11.27], [5.611, 7.517, 7.726], [2.975, 2.304, 6.065], [6.332, 0.749, 1.495], [9.186, 10.708, 2.318], [3.725, 10.782, 0.772]], "O": [[11.902, 3.215, 4.931], [11.673, 1.835, 8.043], [7.908, 4.292, 0.387], [3.443, 6.992, 5.266], [8.781, 6.505, 2.199], [1.887, 0.681, 11.024], [0.761, 10.222, 0.904], [3.26, 11.089, 6.242], [5.942, 9.497, 9.818], [10.003, 5.721, 4.705], [9.121, 7.776, 8.091], [11.189, 4.62, 2.617], [0.803, 5.615, 8.414], [2.353, 3.92, 11.862], [2.931, 2.695, 9.38], [6.375, 2.48, 6.264], [7.909, 4.136, 4.054], [7.326, 2.507, 9.997], [4.534, 8.274, 11.656], [3.281, 1.537, 1.268], [7.094, 10.304, 5.486], [9.49, 8.164, 0.204], [9.745, 1.9, 3.151], [4.631, 1.353, 4.052], [0.226, 1.186, 1.382], [4.724, 4.757, 6.47], [5.211, 2.962, 11.548], [9.975, 3.842, 10.468], [0.762, 0.354, 5.477], [0.258, 7.183, 5.545], [4.111, 4.317, 3.818], [1.675, 5.7, 3.479], [2.296, 11.942, 3.112], [9.932, 0.136, 6.062], [4.254, 5.726, 1.415], [3.065, 9.934, 9.382], [3.7, 6.18, 10.004]]}}, "structure_relaxed_by_dft": {"cubic_cell_side_angstrom": 11.96, "positions_angstrom": {"Ba": [[10.503, 5.807, 0.428], [1.498, 7.788, 9.354], [9.788, 1.883, 0.653], [9.479, 9.481, 6.081], [9.103, 1.557, 8.518], [2.14, 0.469, 8.395], [1.558, 3.206, 2.606], [5.367, 10.334, 7.346], [6.727, 6.656, 0.806], [10.636, 5.656, 7.198], [7.802, 0.752, 4.547], [5.944, 3.481, 2.008], [8.532, 9.304, 10.284], [0.575, 3.642, 9.861], [5.049, 3.817, 8.839], [11.359, 11.648, 3.244], [2.108, 9.087, 4.859], [1.979, 4.909, 6.227]], "Hf": [[7.744, 3.934, 6.24], [5.339, 6.566, 5.939], [4.326, 10.451, 10.715], [10.037, 3.642, 4.055], [6.399, 1.198, 11.254], [8.056, 6.376, 4.091], [8.069, 4.311, 10.35], [3.629, 6.312, 3.303], [7.551, 11.037, 1.201], [3.394, 2.121, 11.231], [2.981, 5.821, 11.851], [5.251, 7.505, 9.788], [7.582, 6.563, 8.054], [1.765, 11.948, 0.908], [4.62, 2.991, 5.299], [1.133, 8.344, 1.352], [6.642, 9.171, 3.805], [4.484, 9.137, 1.637], [9.423, 8.599, 2.181], [11.726, 6.394, 3.791], [11.289, 1.663, 6.146], [4.519, 0.144, 2.34], [2.737, 0.538, 5.02]], "N": [[8.572, 8.331, 4.102], [8.102, 4.558, 8.211], [7.367, 6.032, 6.054], [6.894, 6.352, 10.091], [1.272, 6.912, 11.857], [5.866, 7.148, 3.859], [11.471, 8.026, 2.588], [9.504, 2.951, 6.064], [4.924, 10.34, 3.323], [4.775, 0.459, 10.319], [6.758, 9.152, 1.606], [2.853, 8.108, 2.444], [8.005, 11.792, 11.283], [5.611, 7.527, 7.73], [2.988, 2.272, 6.09], [6.345, 0.778, 1.495], [9.128, 10.696, 2.38], [3.728, 10.776, 0.76]], "O": [[11.912, 3.232, 4.93], [11.704, 1.849, 8.045], [7.925, 4.274, 0.379], [3.443, 6.995, 5.277], [8.785, 6.506, 2.199], [1.911, 0.666, 11.009], [0.747, 10.218, 0.875], [3.233, 11.057, 6.226], [5.916, 9.488, 9.84], [9.999, 5.712, 4.705], [9.148, 7.779, 8.117], [11.186, 4.624, 2.605], [0.818, 5.609, 8.4], [2.362, 3.936, 11.877], [2.916, 2.73, 9.386], [6.378, 2.449, 6.287], [7.905, 4.114, 4.065], [7.313, 2.511, 9.983], [4.491, 8.234, 11.654], [3.271, 1.536, 1.27], [7.087, 10.283, 5.493], [9.495, 8.172, 0.198], [9.764, 1.891, 3.165], [4.611, 1.363, 4.03], [0.23, 1.199, 1.367], [4.741, 4.74, 6.48], [5.205, 2.95, 11.551], [9.974, 3.816, 10.462], [0.766, 0.368, 5.454], [0.254, 7.195, 5.544], [4.089, 4.312, 3.842], [1.671, 5.713, 3.484], [2.294, 11.905, 3.091], [9.937, 0.143, 6.109], [4.273, 5.712, 1.431], [3.05, 9.927, 9.342], [3.692, 6.154, 10.001]]}}, "run_times": ["melt and quench on the learned potential PET-MAD-S 1.6 (with VASP's single points, to correct its pressure), 6 runs (96 to 103 atoms): 4,354 to 11,588 s each on 4 vCPUs (AMD EPYC, Intel Xeon).", "r²SCAN+rVV10 relaxation in VASP, 6 runs (96 to 103 atoms): 647 to 1,199 s each on 16 vCPUs (AMD EPYC).", "r²SCAN response to a field in VASP, 4 runs (96 to 103 atoms): 2,069 to 4,391 s each on 16 vCPUs (AMD EPYC, Intel Xeon).", "r²SCAN+rVV10 force constants in VASP, 4 runs (96 to 103 atoms): 705 to 1,352 s each on 16 vCPUs (AMD EPYC, Intel Xeon).", "r²SCAN+rVV10 elastic constants in VASP, 6 runs (96 to 103 atoms): 1,520 to 3,340 s each on 16 vCPUs (AMD EPYC, Intel Xeon).", "HSE06 levels in VASP, 4 runs (96 to 103 atoms): 320 to 754 s each on 16 vCPUs (AMD EPYC).", "r²SCAN optical spectrum in VASP, 4 runs (96 to 103 atoms): 841 to 2,044 s each on 16 vCPUs (AMD EPYC, Intel Xeon)."]}